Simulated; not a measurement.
{"formula": "SrCaSn2O6", "space_group": "Pmn2_1", "property": "band gap", "method": {"name": "HSE06, without phonons or spin–orbit coupling, but for the values that name the coupling", "program": "dft", "known_error": "In our tests on 31 oxides and halides of Zn, Cd, Ga, In, Ge, Sn or Sb, HSE06's gap was nearly always narrower than the measured one, by 0.55 eV on average."}, "notes": ["HSE06's band edges were sought on its k-mesh, at points where the ground state's bands lie at or near their edges, and where its own levels pointed to a narrower gap. So a place that symmetry doesn't fix is usually taken from those bands, and is only rough.", "The change that spin–orbit coupling makes to the gap is from HSE06 made self-consistent with it.", "Coordinates of k are in the reciprocal axes of the conventional cell."], "values": {"band_gap_eV": 3.83, "gap_type": "indirect", "valence_top_at": "near k = (0, 0.5, 0.43)", "conduction_bottom_at": "Γ", "least_direct_gap_eV": 3.9, "least_direct_gap_at": "Γ", "band_gap_with_spin_orbit_eV": 3.83, "least_direct_gap_with_spin_orbit_eV": 3.91}, "structure": {"cell": {"a": 7.989, "b": 5.718, "c": 5.622}, "sites": [["Sr", "2a", 0, 0.218, 0], ["Ca", "2a", 0, 0.698, 0.4785], ["Sn", "4b", 0.2493, 0.7526, 0.9925], ["O", "2a", 0, 0.2821, 0.5675], ["O", "2a", 0, 0.7719, 0.8938], ["O", "4b", 0.2009, 0.9524, 0.2926], ["O", "4b", 0.2068, 0.4676, 0.2087]], "relaxed_in": "r²SCAN", "starting_structure": "a calculated one from the Open Quantum Materials Database"}, "ground_state": {"method": "r²SCAN", "program": "dft", "energy_above_hull_meV_per_atom": 10, "band_gap_eV": 2.91, "band_gap_with_spin_orbit_eV": 2.91, "magnetic_order": "none"}, "run_times": {"this_property": ["HSE06 single point with band energies, 2 runs (20 atoms, bands at 1 k-point): 25 s (3×3×3 k-mesh) and 26 s (32 k-points) on 16 vCPUs (AMD EPYC).", "HSE06+SOC single point with band energies (20 atoms, 3×3×3 k-mesh, bands at 1 k-point): 1.9 min on 32 vCPUs (AMD EPYC).", "Together these used 75 vCPU-minutes."]}}